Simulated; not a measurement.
{"material": "amorphous SiO₂/largely crystalline HfO₂ with an oxide layer of 75% Dy and 25% Gd", "family": "dipole layers between amorphous silica and largely crystalline hafnia", "design": {"dopant": "Gd", "codopant": "Dy", "share": 75}, "added_cations_1e14_per_cm2": {"Dy": 5.44, "Gd": 1.81}, "method": "Learned potentials made this structure. NEP89 quenched the two films, and PET-MAD relaxed them, and then, with every mass set to 25 u, melted the middle of the stack at 5000 K, held it at 3200 K for 4.5 ps, cooled it to 1400 K in 9 ps and then to 100 K, and relaxed it. r²SCAN in VASP at 420 eV (PAW, Γ point, dipole correction) then relaxed it for up to 12 steps, towards 0.12 eV/Å. Atoms tagged 0 stayed where the potentials put them, and those tagged 2 moved as one body. A threshold shift is the vacuum step of a blank, which is the same stack with a layer of HfO₂, less this stack's. The learned potential is poor for open 4f shells, so it melted Y in place of Dy, and only the DFT relaxation tells the two apart. There Dy is trivalent, with its 4f electrons held in the core, so their levels are left out of the gap. The learned potential is poor for open 4f shells, so it melted Y in place of Gd, and only the DFT relaxation tells the two apart. There Gd is trivalent, with its 4f electrons held in the core, so their levels are left out of the gap. Our DFT code has no PAW file of Eu, Gd or Yb with 4f in the core, so VASP calculated these cells. The undoped ones are our DFT code's.", "check_against_measurements": "This method missed its check: for six elements, differences between mean shifts were 0.32 V off, where 0.25 was allowed and predicting no change gives 0.44. That supports a large change's direction, and not its size. The other quantities are unchecked. Measured with Dy alone, in other stacks: about −0.25 V from a 1 nm cap, of which an unknown share reached the interface (Van Elshocht et al., Journal of Vacuum Science and Technology B 27, 209, 2009). Measured with Gd alone, in other stacks: about −0.35 V from a cap of unknown dose, though +0.11 V without the gate's silicon overlayer (Caraveo-Frescas et al., Applied Physics Letters, 2012).", "limits": "There is no silicon channel, gate metal or fixed charge, and the layer was put at the interface by hand. The potentials have no explicit long-range electrostatics. PET-MAD's energies favour large dipoles more than r²SCAN's do, so it probably exaggerates differences between layers. The slab's free faces can set its gap. The melt's height is fixed by an assumed volume for each oxide, which the added thickness mostly repeats.", "note": "This is one small glass. Its step scatters from glass to glass by 0.6 to 1.2 V, depending on the layer, so only the mean of many is a prediction. A state's shares are of its weight inside VASP's PAW spheres, and another division would give other shares.", "caution": "Some of these results are doubtful; see the notes after them.", "zero_of_the_shifts": "The blank only adds HfO₂ to HfO₂, which should shift nothing, yet its vacuum step lies 0.26 ± 0.05 V from that of the stack with no layer, for an unknown cause. So the zero of these shifts is unsure by about that much, and those from the blank were mostly more negative than the measured ones.", "threshold_shift_of_all_cells_V": {"mean": -0.451, "standard_error": 0.075, "cells": 128, "mean_from_the_stack_with_no_layer": -0.186}, "r2SCAN": {"vacuum_step_hafnia_less_silica_eV": -0.765, "slab_gap_eV": 4.199, "highest_filled_state_shares": {"O": 0.86, "Si": 0.0, "Hf": 0.07, "Dy": 0.05, "Gd": 0.01}, "lowest_empty_state_shares": {"O": 0.22, "Si": 0.02, "Hf": 0.38, "Dy": 0.24, "Gd": 0.14}, "threshold_shift_V": -0.38, "largest_force_left_eV_per_angstrom": 0.066, "dopants": {"Dy": {"effective_coordination_number": 5.09, "oxygen_bond_angstrom": 2.257, "share_of_its_oxygens_on_Si": 0.32, "share_of_its_oxygens_on_Hf": 0.68}, "Gd": {"effective_coordination_number": 4.24, "oxygen_bond_angstrom": 2.233, "share_of_its_oxygens_on_Si": 0.33, "share_of_its_oxygens_on_Hf": 0.44}}, "Si_O_Si_bridges": 42, "oxygens_on_one_Si": 12, "O_O_bonds": 0}, "structure_from_the_learned_potentials": {"cell_angstrom": [10.5, 10.5, 29.0], "elements": "O O O O O O O O O Si O O Si Si O Si Si Si O O O O O O O Si O O O O O Si O O O O O O O O O O Si Si Si O Si O O O Si O O O Si Si O O Si Si Si O Si O Si Si O O Si O Si Si O Hf O O Hf Hf Hf O O Hf Hf O O O O Hf O O O O Hf Hf Hf Hf Hf O O O O Hf Hf O O O Hf O Hf O O O Hf Hf O O Hf O O Hf O Hf O O O Hf Hf O O O O O O Hf O O O O O O O O O O O O Dy O Dy Gd Dy O Gd O O O Dy O O Dy O O O Dy", "tags": "01101110110101000101001000100111001000011100110111111101000100000100111121112212122111121122111111222112222212221121222222121221111122122212111111111111111111111111", "positions_angstrom": [[2.528, 2.356, 7.651], [2.706, 8.223, 11.012], [9.483, 0.797, 10.265], [9.384, 2.866, 5.378], [2.807, 2.777, 12.045], [0.681, 4.344, 11.406], [4.978, 7.045, 14.679], [5.701, 1.542, 8.036], [4.834, 2.014, 10.512], [1.621, 7.952, 9.81], [9.777, 0.232, 5.647], [0.687, 6.779, 10.42], [1.121, 2.605, 8.425], [10.184, 1.772, 14.046], [4.651, 5.591, 5.108], [5.046, 5.304, 8.262], [5.757, 1.38, 6.423], [9.923, 9.87, 9.628], [10.267, 6.33, 7.463], [0.39, 2.029, 12.59], [6.161, 8.542, 7.765], [0.676, 4.146, 8.268], [4.81, 8.255, 12.407], [8.3, 8.687, 6.096], [2.06, 7.514, 8.248], [2.782, 2.344, 6.032], [3.73, 0.147, 11.862], [6.246, 7.569, 5.322], [6.214, 5.723, 7.23], [9.2, 8.745, 10.541], [0.976, 9.447, 9.681], [10.182, 5.604, 10.958], [2.756, 3.814, 5.344], [6.211, 10.37, 5.949], [7.369, 2.304, 9.847], [10.495, 1.789, 7.583], [9.468, 9.701, 8.102], [2.093, 6.323, 5.939], [4.251, 1.66, 5.81], [4.731, 9.22, 9.822], [1.285, 2.21, 9.984], [6.81, 7.785, 10.368], [6.706, 8.83, 6.268], [8.045, 3.649, 5.964], [4.043, 9.147, 11.289], [4.948, 2.304, 13.202], [3.29, 5.213, 5.927], [7.758, 8.542, 12.743], [9.229, 3.028, 14.509], [4.841, 6.635, 9.169], [4.125, 1.728, 11.924], [5.535, 4.039, 9.11], [7.147, 10.367, 10.892], [9.274, 5.838, 12.236], [1.117, 7.121, 6.977], [8.033, 1.259, 10.896], [1.428, 1.684, 5.383], [7.371, 4.934, 5.136], [9.78, 4.975, 8.229], [1.244, 2.827, 11.484], [6.162, 5.963, 5.625], [6.855, 2.518, 5.988], [9.676, 9.382, 6.531], [8.59, 4.231, 7.404], [10.389, 1.69, 5.951], [5.663, 8.041, 9.215], [3.717, 4.89, 7.457], [0.492, 8.458, 6.286], [7.729, 8.88, 11.163], [9.234, 5.204, 9.708], [5.847, 2.471, 9.349], [2.12, 5.519, 16.411], [3.511, 9.076, 23.892], [7.021, 0.09, 17.316], [10.322, 9.049, 16.336], [2.966, 0.043, 17.093], [1.762, 2.675, 23.462], [1.762, 7.924, 23.459], [8.728, 1.356, 19.683], [7.014, 6.635, 23.828], [10.388, 0.04, 20.223], [3.511, 5.26, 22.361], [5.262, 7.923, 23.46], [0.406, 0.631, 17.756], [3.295, 4.453, 15.84], [6.109, 3.302, 15.877], [0.862, 1.839, 15.24], [0.016, 0.01, 22.361], [9.266, 7.514, 18.637], [2.041, 2.779, 17.914], [0.01, 3.825, 23.885], [5.261, 9.39, 22.072], [10.287, 9.252, 18.405], [5.164, 5.776, 19.506], [5.517, 1.855, 19.887], [1.304, 10.449, 15.886], [3.71, 9.412, 18.553], [4.994, 3.698, 18.764], [0.013, 6.636, 23.828], [3.513, 1.385, 23.834], [1.763, 4.139, 22.07], [6.923, 3.661, 17.684], [6.342, 6.986, 13.256], [8.764, 9.394, 22.068], [1.764, 1.413, 21.88], [8.765, 6.665, 21.874], [8.762, 2.673, 23.455], [0.013, 9.077, 23.886], [9.097, 8.766, 14.573], [7.009, 3.824, 23.881], [5.259, 1.411, 21.874], [7.013, 1.384, 23.825], [8.903, 5.841, 19.459], [2.006, 6.594, 19.673], [5.262, 6.662, 21.876], [8.706, 4.627, 17.859], [5.26, 2.674, 23.455], [8.761, 4.142, 22.067], [8.768, 1.414, 21.872], [0.012, 5.259, 22.36], [1.765, 6.661, 21.877], [7.012, 0.008, 22.359], [7.446, 9.452, 15.784], [3.512, 3.826, 23.888], [8.149, 1.917, 17.44], [7.011, 5.259, 22.36], [3.512, 0.008, 22.365], [8.437, 10.081, 18.535], [3.671, 0.356, 19.988], [10.152, 2.692, 19.398], [5.465, 1.327, 17.914], [4.025, 7.45, 19.197], [1.765, 9.388, 22.068], [8.763, 7.926, 23.456], [6.843, 0.403, 20.245], [3.512, 6.634, 23.832], [0.012, 1.384, 23.832], [5.26, 4.14, 22.066], [7.023, 5.553, 20.241], [7.013, 9.075, 23.885], [7.722, 7.031, 14.77], [3.397, 5.232, 20.316], [7.228, 2.857, 19.689], [0.214, 5.575, 20.201], [9.696, 0.213, 14.195], [5.544, 9.15, 17.701], [10.397, 3.025, 17.137], [2.067, 5.604, 18.021], [3.917, 4.42, 13.728], [0.136, 5.525, 13.922], [7.055, 3.14, 13.796], [2.264, 5.646, 13.34], [3.874, 2.639, 16.975], [6.016, 5.023, 13.06], [6.138, 5.768, 17.717], [1.706, 8.56, 18.954], [6.247, 7.47, 16.387], [2.299, 9.761, 14.414], [0.685, 4.845, 15.967], [1.498, 1.533, 19.564], [2.393, 6.998, 15.877], [0.105, 7.654, 13.998], [8.018, 1.9, 12.344], [2.757, 7.777, 13.93]]}, "structure_after_r2SCAN": {"cell_angstrom": [10.5, 10.5, 29.0], "elements": "O O O O O O O O O Si O O Si Si O Si Si Si O O O O O O O Si O O O O O Si O O O O O O O O O O Si Si Si O Si O O O Si O O O Si Si O O Si Si Si O Si O Si Si O O Si O Si Si O Hf O O Hf Hf Hf O O Hf Hf O O O O Hf O O O O Hf Hf Hf Hf Hf O O O O Hf Hf O O O Hf O Hf O O O Hf Hf O O Hf O O Hf O Hf O O O Hf Hf O O O O O O Hf O O O O O O O O O O O O Dy O Dy Gd Dy O Gd O O O Dy O O Dy O O O Dy", "tags": "01101110110101000101001000100111001000011100110111111101000100000100111121112212122111121122111111222112222212221121222222121221111122122212111111111111111111111111", "positions_angstrom": [[2.528, 2.356, 7.651], [2.735, 8.189, 11.011], [9.515, 0.793, 10.23], [9.384, 2.866, 5.378], [2.829, 2.742, 12.014], [0.663, 4.324, 11.419], [5.057, 6.81, 14.568], [5.701, 1.542, 8.036], [4.861, 1.984, 10.508], [1.638, 7.93, 9.818], [9.777, 0.232, 5.647], [0.697, 6.751, 10.412], [1.121, 2.605, 8.425], [10.247, 1.645, 14.019], [4.651, 5.591, 5.108], [5.046, 5.304, 8.262], [5.757, 1.38, 6.423], [9.96, 9.862, 9.618], [10.267, 6.33, 7.463], [0.418, 1.99, 12.567], [6.161, 8.542, 7.765], [0.676, 4.146, 8.268], [4.872, 8.195, 12.379], [8.3, 8.687, 6.096], [2.06, 7.514, 8.248], [2.782, 2.344, 6.032], [3.766, 0.113, 11.868], [6.246, 7.569, 5.322], [6.214, 5.723, 7.23], [9.24, 8.733, 10.529], [1.01, 9.435, 9.675], [10.166, 5.593, 10.947], [2.756, 3.814, 5.344], [6.211, 10.37, 5.949], [7.389, 2.303, 9.834], [10.495, 1.789, 7.583], [9.468, 9.701, 8.102], [2.093, 6.323, 5.939], [4.251, 1.66, 5.81], [4.753, 9.206, 9.83], [1.289, 2.209, 9.975], [6.849, 7.761, 10.325], [6.706, 8.83, 6.268], [8.045, 3.649, 5.964], [4.075, 9.112, 11.301], [4.978, 2.273, 13.188], [3.29, 5.213, 5.927], [7.787, 8.496, 12.697], [9.262, 2.84, 14.547], [4.842, 6.629, 9.174], [4.145, 1.698, 11.917], [5.53, 4.03, 9.105], [7.182, 10.341, 10.836], [9.239, 5.818, 12.212], [1.117, 7.121, 6.977], [8.061, 1.237, 10.856], [1.428, 1.684, 5.383], [7.371, 4.934, 5.136], [9.78, 4.975, 8.229], [1.265, 2.812, 11.479], [6.162, 5.963, 5.625], [6.855, 2.518, 5.988], [9.676, 9.382, 6.531], [8.59, 4.231, 7.404], [10.389, 1.69, 5.951], [5.672, 8.031, 9.21], [3.717, 4.89, 7.457], [0.492, 8.458, 6.286], [7.76, 8.857, 11.126], [9.219, 5.198, 9.7], [5.86, 2.467, 9.348], [2.17, 5.313, 16.303], [3.511, 8.729, 23.704], [7.022, -0.155, 17.213], [10.342, 8.803, 16.208], [2.93, -0.23, 17.009], [1.762, 2.329, 23.273], [1.763, 7.578, 23.271], [8.75, 1.069, 19.516], [7.014, 6.288, 23.64], [10.396, -0.288, 20.053], [3.511, 4.914, 22.173], [5.262, 7.577, 23.272], [0.395, 0.366, 17.615], [3.365, 4.286, 15.733], [6.191, 3.117, 15.793], [0.954, 1.679, 15.174], [0.016, -0.336, 22.172], [9.243, 7.258, 18.484], [2.056, 2.534, 17.791], [0.01, 3.479, 23.697], [5.261, 9.044, 21.884], [10.29, 8.969, 18.268], [5.156, 5.483, 19.366], [5.528, 1.549, 19.734], [1.284, 10.252, 15.774], [3.701, 9.096, 18.408], [5.03, 3.429, 18.63], [0.013, 6.29, 23.64], [3.513, 1.039, 23.646], [1.763, 3.793, 21.882], [6.959, 3.413, 17.623], [6.462, 6.877, 13.168], [8.764, 9.048, 21.88], [1.764, 1.066, 21.692], [8.765, 6.319, 21.686], [8.762, 2.327, 23.266], [0.013, 8.731, 23.697], [9.154, 8.624, 14.481], [7.009, 3.478, 23.693], [5.259, 1.065, 21.686], [7.013, 1.038, 23.637], [8.897, 5.609, 19.355], [2.013, 6.314, 19.544], [5.262, 6.316, 21.688], [8.736, 4.367, 17.78], [5.26, 2.328, 23.267], [8.762, 3.796, 21.878], [8.768, 1.068, 21.684], [0.012, 4.913, 22.171], [1.765, 6.315, 21.688], [7.012, -0.339, 22.171], [7.477, 9.284, 15.654], [3.512, 3.48, 23.699], [8.156, 1.658, 17.368], [7.011, 4.913, 22.171], [3.512, -0.338, 22.177], [8.466, 9.799, 18.367], [3.685, 0.013, 19.839], [10.191, 2.382, 19.284], [5.471, 1.077, 17.764], [4.028, 7.161, 19.06], [1.765, 9.042, 21.88], [8.764, 7.58, 23.268], [6.841, 0.087, 20.044], [3.512, 6.288, 23.643], [0.012, 1.038, 23.643], [5.26, 3.794, 21.877], [7.019, 5.217, 20.074], [7.013, 8.729, 23.697], [7.81, 6.884, 14.669], [3.394, 4.935, 20.153], [7.238, 2.541, 19.582], [0.213, 5.297, 20.025], [9.804, 0.065, 14.138], [5.546, 8.89, 17.55], [10.423, 2.832, 17.052], [2.116, 5.341, 17.901], [4.073, 4.418, 13.683], [0.251, 5.443, 13.834], [7.134, 3.067, 13.768], [2.384, 5.562, 13.228], [3.875, 2.367, 16.792], [6.17, 4.934, 12.952], [6.169, 5.527, 17.601], [1.706, 8.263, 18.811], [6.328, 7.227, 16.306], [2.363, 9.635, 14.33], [0.74, 4.64, 15.852], [1.527, 1.205, 19.386], [2.413, 6.806, 15.769], [0.185, 7.582, 13.857], [8.076, 1.819, 12.325], [2.868, 7.663, 13.87]]}, "notes_on_the_results": {"known_limit": "Where our DFT code holds a lanthanide's 4f shell in the core, it uses pslibrary's PAW files with an added f projector. That projector was set by agreement with VASP, so a repeat in VASP isn't wholly independent. "}, "run_times": ["melt and quench of 2 cells with the learned potential PET-MAD, 64 runs (164 atoms): 3,601 to 6,739 s each on 4 vCPUs (AMD EPYC).", "r²SCAN relaxation in VASP, 128 runs (164 atoms): 1,107 to 6,938 s each on 16 vCPUs (AMD EPYC, Intel Xeon).", "HSE06 single point in VASP, 4 runs (164 atoms): 1,391 to 2,169 s each on 16 vCPUs (AMD EPYC, Intel Xeon)."]}